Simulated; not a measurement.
{"formula": "Sc4TiAl5", "space_group": "P4/mmm", "property": "altermagnetism and spin splitting", "method": {"name": "r²SCAN", "program": "dft", "known_error": "Its classing of a given order agreed with a second analysis for all 137 antiferromagnets in our tests, so it is as sure as the calculated order and structure."}, "notes": ["The remaining notes are on the crystal's structure and ground state.", "r²SCAN can give a metal moments that are too large, or that the real one lacks, and can choose the wrong order."], "caution": "The crystal's structure or ground state is in some doubt; see the notes after the results.", "values": {"is_altermagnet": false, "largest_spin_moment_within_a_sphere_μB": 0.75}, "structure": {"cell": {"a": 3.368, "c": 16.353}, "sites": [["Sc", "2g", 0, 0, 0.1914], ["Sc", "2g", 0, 0, 0.3969], ["Ti", "1a", 0, 0, 0], ["Al", "1d", 0.5, 0.5, 0.5], ["Al", "2h", 0.5, 0.5, 0.0859], ["Al", "2h", 0.5, 0.5, 0.294]], "relaxed_in": "r²SCAN", "starting_structure": "a calculated one from the Alexandria database"}, "ground_state": {"method": "r²SCAN", "program": "dft", "energy_above_hull_meV_per_atom": 30, "magnetic_order": "antiferromagnetic", "kind_of_order_is_decided_in_this_method": false}, "notes_on_the_results": {"notes": ["In the calculated order, spins are parallel out to 15.06 Å, and opposed in all of the Ti–Ti pairs at 16.35 Å and in all at 16.70 Å. The real crystal's pattern can be another.", "It isn't an altermagnet, since a translation takes one spin's atoms to the other's, which makes the two spins' bands the same at every k-point. None of the orders that were searched is one.", "The remaining notes are on the crystal's structure and ground state.", "The magnetic order is undecided, since the lowest states are too close to rank with confidence."]}}